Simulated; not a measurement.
{"formula": "SrAg2Au", "space_group": "R3m", "property": "plasma frequency and Fermi velocity", "method": {"name": "r²SCAN", "program": "The DFT code and BoltzTraP2 26.3.1", "known_error": "In our tests on 28 metals, its plasma frequencies missed the measured ones by 13% in the median and were mostly too high, most of all in the magnets Fe and FeSn, at 1.7 and 2.6 times the measured."}, "notes": ["BoltzTraP2 interpolated the bands from 264 irreducible k-points. The sums over the Fermi surface are at 300 K, without spin–orbit coupling. The plasma frequency is Drude's, unscreened. All electrons are taken to have one mean free path λ, which isn't calculated. Correlations that make electrons heavier are left out."], "values": {"plasma_frequency_eV": 5.01, "rms_fermi_velocity_1e5_m_per_s": 8.72, "resistivity_times_mean_free_path_1e-16_ohm_m2": 18.0, "lowest_plasma_frequency_eV": 3.65, "highest_plasma_frequency_eV": 5.57, "resistivity_times_mean_free_path_along_best_axis_1e-16_ohm_m2": 15.3, "resistivity_times_mean_free_path_along_worst_axis_1e-16_ohm_m2": 28.0}, "structure": {"cell": {"a": 4.704, "c": 15.396}, "sites": [["Sr", "3a", 0, 0, 0], ["Ag", "3a", 0, 0, 0.2048], ["Ag", "3a", 0, 0, 0.501], ["Au", "3a", 0, 0, 0.7915]], "relaxed_in": "r²SCAN", "starting_structure": "a calculated one from the Alexandria database"}, "ground_state": {"method": "r²SCAN", "program": "dft", "energy_above_hull_meV_per_atom": 71, "magnetic_order": "none"}, "notes_on_the_results": {"notes": ["The plasma frequency is 5.57 eV in the ab plane and 3.65 along c, with a root mean square of 5.01. On their own k-mesh, these sums have 0.31 states per eV and atom at the Fermi level.", "The resistivity times λ is 15.3 × 10⁻¹⁶ Ω m² in the ab plane and 28.0 along c, with a harmonic mean of 18.0."]}, "run_times": {"this_property": ["r²SCAN single point with band energies, 3 runs (4 atoms, 675 k-points): from 9 s (bands at 80 k-points) to 56 s (bands at 320 k-points) on 4 vCPUs, summing to 81 s.", "BoltzTraP2, band interpolation and Boltzmann transport, 2 runs (4 atoms, 3 bands): 4 s (80 irreducible k-points) and 4 s (264 irreducible k-points) on 4 vCPUs (AMD EPYC).", "Together these used 5.9 vCPU-minutes."]}}